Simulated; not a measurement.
{"formula": "Sc5RhIn4", "space_group": "P4/mmm", "property": "optical response and colour of a metal", "method": {"name": "r²SCAN", "program": "dft", "known_error": "In our tests on 21 metals, its reflectance near 633 nm missed the measured one by 4 percentage points in the median, but by 19 to 28 in copper, TiN and AuAl₂, and in an earlier test by 38 in VN."}, "notes": ["The spectrum is that of independent particles, without local fields or spin–orbit coupling. The free electrons' damping isn't calculated, but taken as 0.1 eV. The transitions between bands are smeared by 0.1 eV, and their lifetimes, which would smooth peaks and dips, are left out.", "A reflectance is a flat surface's at normal incidence, and the colour is that of its mirror reflection in daylight. They and ε are means over polarisations. The film is free-standing and has that mean ε, and the sunlight is AM1.5G. The sphere is far smaller than the wavelength, and a value for a range is a mean over photon energy.", "These are the figures of the magnetic order that is given, and can change much with that order. The plasma energy and colour can be far off if the moments are false.", "The lowest plasmon is taken as the first energy at which ε₁ rises through zero with an ε₂ under 2, or under 5 if that zero is sharp. The strongest peak of energy loss can lie far higher. Over 8 eV ε₁ often grazes zero, so the plasmon can be many eV wide, and another zero could have counted. Its energy hasn't been tested against measurement.", "The remaining notes are on the crystal's structure and ground state.", "r²SCAN can give a metal moments that are too large, or that the real one lacks, and can choose the wrong order."], "caution": "The crystal's structure or ground state is in some doubt; see the notes after the results.", "values": {"unscreened_plasma_energy_of_free_electrons_eV": 3.69, "least_unscreened_plasma_energy_over_polarisations_eV": 3.17, "polarisation_of_plasmon_and_onset": "across c", "lowest_plasmon_eV": 12.48, "interband_onset_eV": null, "reflectance_percent": {"450 nm": 47, "550 nm": 47, "633 nm": 48, "650 nm": 48}, "permittivity_at_633_nm": {"ε1": 2.8, "ε2": 16}, "interband_ε2": {"0.5 eV": 44, "0.75 eV": 29, "1 eV": 25, "1.25 eV": 21, "1.5 eV": 18, "2 eV": 16, "3 eV": 13, "5 eV": 11}, "colour_CIELAB": {"L*": 74, "a*": 0, "b*": 0, "C*": 0}, "sunlight_absorbed_by_an_opaque_piece_percent": 47, "daylight_through_a_10_nm_film_percent": 27, "width_of_hyperbolic_range_eV": 0.0, "absorption_of_a_small_sphere_in_water_um2_per_um3": {"400 to 700 nm": 15, "700 to 1350 nm": 6.9}, "mean_interband_ε2_from_800_to_2500_nm": 26}, "structure": {"cell": {"a": 3.189, "c": 20.842}, "sites": [["Sc", "1a", 0, 0, 0], ["Sc", "2g", 0, 0, 0.21], ["Sc", "2g", 0, 0, 0.422], ["Rh", "1d", 0.5, 0.5, 0.5], ["In", "2h", 0.5, 0.5, 0.1049], ["In", "2h", 0.5, 0.5, 0.314]], "relaxed_in": "r²SCAN", "starting_structure": "a calculated one from the Alexandria database"}, "ground_state": {"method": "r²SCAN", "program": "dft", "energy_above_hull_meV_per_atom": 13, "magnetic_order": "ferrimagnetic", "kind_of_order_is_decided_in_this_method": false}, "notes_on_the_results": {"notes": ["The free electrons' plasma energy is 3.69 eV (3.9 across c and 3.2 along c). The plasmon is given for light polarised across c, where the crystal conducts best. That polarisation's ε₁ first rises through zero at 1.39 eV, but with an ε₂ of 20 that is too damped to count as a plasmon. The lowest zero that is sharp, or has little loss, is the plasmon at 12.48 eV.", "Up to 8 eV, the mean ε₂ of the transitions between bands has a local peak of 15 at 4.4 eV. For light polarised across c, the ε₂ of the transitions between bands is already over 1 at 0.3 eV, the lowest energy that is looked at, so no onset is given. A clear window, in which it stays under 1 just above the plasmon, is looked for only where the plasmon lies under 5 eV.", "At 633 nm, depending on the polarisation, it reflects 49% across c and 45% along c, a contrast of 5 points by the unrounded values.", "The absorption of a small sphere of it in water has no strong, clear peak between 0.5 and 5 eV, but rises to 46 μm² per μm³ by 5 eV. The sphere's plasmon needs ε₁ near −3.5 and a small ε₂.", "From 2.88 eV to 3.25 eV, ε₁ is negative for one polarisation and positive for another, and that is the widest of several such stretches. But to count as hyperbolic it has to be larger in size than ε₂ in both, and no such range is 0.05 eV wide. Within that stretch it comes nearest at 3.04 eV, where ε is −0.91 + 14i across c and 1.1 + 11i along c.", "The remaining notes are on the crystal's structure and ground state.", "The magnetic order is undecided, since the lowest states are too close to rank with confidence."]}, "run_times": {"this_property": ["r²SCAN single point with independent-particle optics (10 atoms, 484 k-points, 242-point k-mesh for the optics, 155 bands, k·p interpolation between the k-points, spin-polarised): 62 s on 16 vCPUs (AMD EPYC)."]}}